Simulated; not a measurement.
{"formula": "Cu2CdGeTe4", "space_group": "I-42m", "property": "point defect", "of": {"defect": "In on Cd's site"}, "method": {"name": "DD-RSH-CAM supercell at one k-point, with the atoms held where r²SCAN+rVV10 left them after a search in PBEsol, and corrected for its size", "program": "VASP 6.6.1, with our DFT code for the band gap and the permittivities, and pydefect 0.10.1 for the correction", "known_error": "Seventeen donors' levels were 0.19 eV from measured ones on average, but the six deeper than 0.1 eV were 0.4 off and the worst 1.7."}, "notes": ["Those differ slightly, which adds to the error of any difference between the runs, and can by itself fail a check.", "Charges from +1 to −1 were calculated, in a supercell of 48 atoms whose images lie 11.4 Å apart. There, at one mean-value k-point, away from Γ, VASP relaxed seven defect structures with PBEsol, and then, with r²SCAN+rVV10, the best at each charge that the defect held. A relaxation stops, often at its first step in the second functional, once it is predicted to gain under 4 meV more in the first or 8 meV in the second, and that gain is counted. One that runs out of steps may have up to 50 meV left. The size correction (after Kumagai and Oba) uses a static permittivity of 13.0 to 13.9 by axis, from our DFT code's perturbation theory with r²SCAN. That functional gives this crystal a direct gap of only 0.22 eV, so the permittivity is a rough one, from a coarse k-mesh that avoids the points of high symmetry.", "Only the nearest neighbours are listed, so longer bonds may be left out.", "A shallow level's depth isn't the hybrid's own, since the model takes its mass and permittivity from the study in r²SCAN.", "The remaining notes are on the crystal's structure and ground state.", "r²SCAN+rVV10 puts Cu's and Ag's filled d levels too high, so such a compound's gap is typically 0.6 to 1.1 eV too narrow, and can close.", "With spin–orbit coupling a gap in r²SCAN+rVV10 is usually too narrow, so it needn't be nearer the real one than the gap without."], "caution": "Some of these results are doubtful; see the notes after them.", "values": {"host_band_gap_eV": 0.81, "stable_charges": [1, 0], "transition_levels": [{"charges": "+1/0", "above_valence_band_eV": 0.79, "below_conduction_band_eV": 0.02, "kind": "shallow donor"}]}, "structure": {"cell": {"a": 6.151, "c": 11.914}, "sites": [["Cu", "4d", 0, 0.5, 0.25], ["Cd", "2a", 0, 0, 0], ["Ge", "2b", 0, 0, 0.5], ["Te", "8i", 0.2359, 0.2359, 0.3623]], "relaxed_in": "r²SCAN+rVV10", "starting_structure": "a calculated one from the Materials Project"}, "ground_state": {"method": "r²SCAN+rVV10", "program": "our DFT code", "energy_above_hull_meV_per_atom": 13, "magnetic_order": "none"}, "notes_on_the_results": {"notes": ["VASP then ran DD-RSH-CAM on two of the defect's structures and on the perfect cell, with the atoms held. Those are the states that were stable in r²SCAN or might become so, and the hybrid hasn't tested any other charge. The valence-band top is the perfect cell's highest level, moved by r²SCAN's step from its k-point to the true top, and the gap of 0.8 eV is DD-RSH-CAM's by our DFT code. Spin–orbit coupling is left out, and may narrow that gap by up to a few tenths of an eV. DD-RSH-CAM's share of exact exchange falls from 100% at short range to 7% at long range, which is the inverse of the crystal's electronic permittivity, and is half way between at 0.4 Å. In our tests DD-RSH-CAM gives Cu₂O its measured gap, but makes those of CuCl, CuBr and CuI 0.5 to 0.8 eV too wide.", "As the Fermi level rises through the gap, the defect's charge goes from +1 to 0. (+1/0) is shallow: no deeper state of its electron was found, and a hydrogen-like model with a calculated band mass of 0.21 free-electron masses binds it by roughly 0.016 eV. No negative state was found to be stable in the gap.", "Counting from the valence-band top, the study from r²SCAN+rVV10's energies, in HSE06's gap of 0.7 eV, has (+1/0) shallow, about 0.016 eV from the conduction-band bottom by a hydrogen-like model.", "At a charge of +1, it has 4 Te at 2.82 Å, where Cd had 4 Te at 2.82 Å.", "In DD-RSH-CAM some of the charge is in a band at a charge of 0, so that state is left out.", "At a charge of −1 the extra electrons spread widely from each of the search's usual starting structures that settled in PBEsol, whose conduction band lies too low. So three distorted starting structures were relaxed again at a k-point where that band lies 0.17 eV higher. None gave a settled structure with those electrons localised in the gap. A DX centre isn't ruled out.", "These further numbers aren't settled. A state at a charge of 0 isn't counted, since some of the charge is in a band. If it is counted, then by DD-RSH-CAM's own states, at +1 and 0, (+1/0) lies 0.29 eV inside the conduction band. The energy of so spread an electron depends on the cell. At its one k-point, the perfect crystal's lowest empty level lies 0.53 eV above the conduction-band bottom, and the electron gains up to 0.12 eV by exchange with itself."]}, "run_times": {"this_property": ["Our DFT code, r²SCAN DFPT permittivity and Born charges with their ground state (8 atoms, 200 k-points, 10×10×10 k-mesh for the density and further k-points of its own for the field's response): 52 s on 16 vCPUs (AMD EPYC).", "Our DFT code, RPA@r²SCAN dielectric matrix at one q-point with its ground state (8 atoms, 4 k-points, 940 empty bands, 150 eV screening cutoff): 16 s on 16 vCPUs (AMD EPYC).", "Our DFT code, DD-RSH-CAM single point, 2 runs (8 atoms, 75 k-points): 53 s each on 16 vCPUs (AMD EPYC).", "Our DFT code, DD-RSH-CAM's screened stand-in single point with band energies, 2 runs (8 atoms, 75 k-points): 64 s (bands at 1 k-point) and 87 s (bands at 3 k-points) on 16 vCPUs (AMD EPYC).", "Our DFT code, r²SCAN single point, 2 runs (8 atoms): 18 s (75 k-points) and 19 s (200 k-points) on 4 vCPUs (Intel Xeon).", "Our DFT code, r²SCAN single point with band energies, 5 runs (8 atoms): from 10 s (5×5×5 k-mesh, bands at 7 k-points) to 24 s (75 k-points, bands at 4 k-points) on 4 vCPUs, summing to 88 s.", "Our DFT code, HSE06 single point with band energies, 2 runs (8 atoms, 75 k-points): 49 s (bands at 3 k-points) and 61 s (bands at 1 k-point) on 16 vCPUs.", "Our DFT code, HSE06 single point (8 atoms, 75 k-points): 29 s on 16 vCPUs (AMD EPYC).", "Our DFT code, r²SCAN DFPT permittivity and Born charges with their ground state (8 atoms, 32 k-points): 5.6 min on 4 vCPUs (AMD EPYC 9R45).", "Our DFT code, r²SCAN DFPT Γ-point phonons with their ground state (8 atoms, 32 k-points): 66 min on 4 vCPUs (AMD EPYC 7R43).", "pydefect, finite-size charge corrections, 7 runs: 2 to 3 s each on 4 vCPUs, summing to 19 s.", "Its runs, timed or not, include those on the perfect crystal, and the semilocal search for the defect's structures."]}}